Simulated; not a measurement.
{"formula": "Cs4PbBr6", "space_group": "R-3c", "property": "orbital make-up of the electronic states", "method": {"name": "r²SCAN+rVV10, with Löwdin's projections of the states", "program": "our DFT code", "known_error": "In our tests on 61 crystals, our DFT code and VASP agreed within 0.05 eV on a centre and 1 point on a share nine times in ten, but another choice of orbitals often changes a share by 10 to 60% of itself, and typically moves a centre by 0.1 eV, or by 0.3 for an early metal's d and 0.7 for a metal's p."}, "notes": ["Our DFT code projects the states on free atoms' orbitals, made orthogonal by Löwdin's method, and our own script averages over energy, so counts and shares are approximate.", "A shell's centre is the mean energy of the middle 80% of its filled states, over all its element's atoms, and its marks are the means around their 10% and 90% points. Its count includes its share of the bonds, so a formally empty shell has one too.", "Energies are from the valence-band top, and states are counted down to −17 eV. A shell may have gaps between its marks, so its centre is a mean and needn't be a level. Weight in a distant band can pull a mark far out, and the centre too.", "The shares of the highest filled and the lowest empty state are means over any states that are degenerate with them. Those within 0.3 eV can differ, since a flatter band nearby can outweigh that state.", "The rest of the states lies in shells that aren't named, such as most elements' outer s, or in no orbital, as between the atoms. Most metals' empty p shells aren't projected on, so their neighbours' counts and shares take in part of that weight.", "The empty d shell of Cs isn't projected on, so the other atoms' shares take in part of that weight.", "These states are calculated without spin–orbit coupling, which would split Br 4p, Cs 5p and Pb 6p.", "The remaining notes are on the crystal's structure and ground state.", "Without spin–orbit coupling, the gap in r²SCAN+rVV10 of a halide of Tl or Pb is typically about 10% too narrow.", "With spin–orbit coupling a gap in r²SCAN+rVV10 is usually too narrow, so it needn't be nearer the real one than the gap without."], "values": {"filled_shells": {"Cs 5p": {"electrons_per_atom": 6.0, "centre_eV": -6.95, "lower_mark_eV": -7.1, "upper_mark_eV": -6.8}, "Pb 6s": {"electrons_per_atom": 1.9, "centre_eV": -6.2, "lower_mark_eV": -7.5, "upper_mark_eV": -0.1}, "Pb 6p": {"electrons_per_atom": 1.4, "centre_eV": null, "lower_mark_eV": null, "upper_mark_eV": -2.0}, "Br 4p": {"electrons_per_atom": 5.7, "centre_eV": -1.2, "lower_mark_eV": -2.1, "upper_mark_eV": -0.6}}, "shares_within_0.3_eV_of_the_valence_band_top_percent": {"Br 4p": 81, "Pb 6s": 16, "the rest": 2}, "shares_within_0.3_eV_of_the_conduction_band_bottom_percent": {"Pb 6p": 60, "Br 4p": 15, "the rest": 25}, "shares_of_the_highest_filled_state_percent": {"Br 4p": 83, "Pb 6s": 16, "the rest": 2}, "shares_of_the_lowest_empty_state_percent": {"Pb 6p": 61, "Br 4p": 13, "the rest": 26}}, "structure": {"cell": {"a": 13.597, "c": 17.244}, "sites": [["Cs", "6a", 0, 0, 0.25], ["Cs", "18e", 0.3769, 0, 0.25], ["Pb", "6b", 0, 0, 0], ["Br", "36f", 0.0297, 0.1948, 0.398]], "relaxed_in": "r²SCAN+rVV10", "starting_structure": "a measured one from the Crystallography Open Database"}, "ground_state": {"method": "r²SCAN+rVV10", "program": "our DFT code", "energy_above_hull_meV_per_atom": 0, "magnetic_order": "none"}, "notes_on_the_results": {"notes": ["Part of Pb 6p lies far down, among the s bands, which pull its lower mark down to −13.3 eV, and can pull its centre too, which comes out at −3.36 eV, so neither is given as a value.", "The highest energy at which Cs 5p holds most of the states is −6.83 eV, and the next band begins 0.05 eV above that."]}, "run_times": {"this_property": ["Our DFT code, r²SCAN+rVV10 single point with density of states (22 atoms, 3×3×3 k-mesh, 6×6×6 k-mesh for the density of states): 46 s on 16 vCPUs (AMD EPYC)."]}}